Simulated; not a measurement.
{"formula": "ZrAu2Zn", "space_group": "Pmmn", "property": "relaxed structure and formation energy", "method": {"name": "r²SCAN", "program": "our DFT code", "known_error": "On alloys and other crystals with few anions or none in our tests, it missed measured formation enthalpies by 0.05 eV per atom and volumes by 1.5% on average. Its competing phases and elements may have used any of our builds. Put on one zero, their energies agreed within 0.13 meV per atom in nine of ten, but about one magnetic run in fifty ended in another state."}, "notes": ["A learned potential took the relaxation's first steps, and DFT finished it. No distortion of lower symmetry was looked for, except any that an order of spins or orbitals brings, so the crystal may be unstable against one.", "The values with spin–orbit coupling rest on a further run, with no atom moved. All the others leave it out. In our tests on six compounds, our DFT code and VASP differed by 0.01 eV per atom on average in the coupling's effect on the formation energy.", "The hull is built from a list of measured and predicted phases of these elements, in the same method. Most of those were relaxed by a learned potential and then loosely by DFT, which in a few left the potential's cell as it was.", "In our tests the cohesive energies of 22 transition metals missed by 0.4 eV per atom on average, and a compound carries its elements' errors in proportion.", "The states at the Fermi level are averaged over about 0.1 eV.", "The formation energy is relative to ω-Zr (lower in r²SCAN than its usual form), fcc Au and hcp Zn."], "caution": "Some of these results are doubtful; see the notes after them.", "structure": {"origin_choice": 2, "cell": {"a": 4.677, "b": 6.468, "c": 4.696}, "sites": [["Zr", "2a", 0.25, 0.25, 0.2245], ["Au", "4e", 0.25, 0.5002, 0.7212], ["Zn", "2b", 0.25, 0.75, 0.2293]], "relaxed_in": "r²SCAN", "before_relaxation": {"source": "a guess, made by putting other elements into another crystal's structure, and relaxing or resizing it with learned potentials", "space_group": "Pmmn", "origin_choice": 2, "cell": {"a": 4.731, "b": 6.232, "c": 4.801}, "sites": [["Zr", "2a", 0.25, 0.25, 0.194], ["Au", "4e", 0.25, 0.5022, 0.6964], ["Zn", "2b", 0.25, 0.75, 0.2092]]}}, "values": {"formation_energy_eV_per_atom": -0.507, "energy_above_hull_meV_per_atom": 0, "cohesive_energy_eV_per_atom": 4.01, "band_gap_eV": 0.0, "states_at_fermi_level_per_eV_per_atom": 0.38, "unenhanced_sommerfeld_coefficient_mJ_per_K2_per_mol_of_atoms": 0.89, "density_g_per_cm3": 12.87, "volume_Å3_per_atom": 17.76, "magnetic_order": "none", "formation_energy_with_spin_orbit_eV_per_atom": -0.531, "band_gap_with_spin_orbit_eV": 0.0, "states_at_fermi_level_with_spin_orbit_per_eV_per_atom": 0.4, "dimensions_of_bonding": 3, "is_polar": false, "nearest_neighbours_Å": {"Au–Zn": 2.82, "Zr–Au": 2.84}, "neighbours": {"Zr": "8 Au (2 at 2.84, 4 at 2.85 and 2 at 2.86 Å) and 4 Zn (2 at 3.16 and 2 at 3.23 Å)", "Au": "4 Zn (1 at 2.82, 2 at 2.85 and 1 at 2.88 Å), 4 Zr (1 at 2.84, 2 at 2.85 and 1 at 2.86 Å) and 4 Au (2 at 3.13, 1 at 3.23 and 1 at 3.24 Å)", "Zn": "8 Au (2 at 2.82, 4 at 2.85 and 2 at 2.88 Å) and 4 Zr (2 at 3.16 and 2 at 3.23 Å)"}, "lowest_mixture_of_other_formulas": [{"formula": "ZrAu2", "space_group": "I4/mmm", "share_of_atoms": 0.469, "formation_energy_eV_per_atom": -0.637, "structure_is_from": "the Materials Project"}, {"formula": "Zr3Au4Zn2", "space_group": "C2/m", "share_of_atoms": 0.281, "formation_energy_eV_per_atom": -0.575, "structure_is_from": "Alexandria"}, {"formula": "AuZn3", "space_group": "Pm-3n", "share_of_atoms": 0.25, "formation_energy_eV_per_atom": -0.18, "structure_is_from": "the Materials Project"}], "energy_above_that_mixture_meV_per_atom": -2}, "notes_on_the_results": {"notes": ["Another structure of this formula, one from the Materials Project in space group Fm-3m, is level with the crystal, and has nearly the same volume.", "No lower state came from starting with parallel or opposed spins."]}, "run_times": {"relaxation_and_ground_state": ["The learned potential PET-MAD, first guess at the structure, which DFT may not use (8 atoms): 12 s on 4 vCPUs (AMD EPYC).", "Our DFT code, r²SCAN single point, 9 runs (8 atoms): from 13 s (240 k-points, light settings) to 36 s (640 k-points) on 4 vCPUs (Intel Xeon), summing to 3.5 min.", "Our DFT code, r²SCAN single point, 4 runs (16 atoms, spin-polarised, light settings): from 17 s (120 k-points) to 27 s (128 k-points) on 16 vCPUs (Intel Xeon), summing to 85 s.", "Our DFT code, r²SCAN relaxation, 2 runs (8 atoms): 15 s (280 k-points, 6 steps) and 21 s (640 k-points, 5 steps) on 16 vCPUs (Intel Xeon).", "Our DFT code, r²SCAN single point with band energies (8 atoms, 294 k-points, bands at 264 k-points): 10 s on 16 vCPUs (Intel Xeon).", "Our DFT code, r²SCAN single point with density of states (8 atoms, 180 k-points, 1,440-point k-mesh for the density of states): 8 s on 16 vCPUs (AMD EPYC).", "Our DFT code, r²SCAN+SOC single point with density of states (8 atoms, 180 k-points, 1,440-point k-mesh for the density of states): 37 s on 16 vCPUs (Intel Xeon).", "Together these used 62 vCPU-minutes."]}}